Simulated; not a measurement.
{"material": "P4₂/mnm MgF₂(110) on Fm-3m Al(100)", "what": "A dielectric film's permittivity, and the inverse capacitance of its ideal interface, calculated in r²SCAN+rVV10", "check_against_measurements": "The interface capacitance from this method failed its check against measurements, so it is only an ideal, abrupt interface's and shouldn't be taken for a real device's. On six measured capacitors it did worse than guessing, being about 60 m²/F too low for two of amorphous Al₂O₃, for which sapphire stood in, and from 7 too low to 9 too high for the others. The permittivities were far better than guessing, but also missed the bars that were set beforehand: the static one through a few crystals with soft modes, and the electronic one narrowly.", "cell": {"method": "Both lattices are from r²SCAN+rVV10 in VASP, and the electrode is strained to fit the film. This is the pair's smallest fit, whose faces needn't be those that would grow. The learned potential PET-MAD, with D3's dispersion, relaxed 32 placings and chose the endings and how the two lie. r²SCAN+rVV10 in our DFT code then relaxed the stack to 0.01 eV/Å, within any symmetry that it nearly had, and with the electrode's last 3 Å held where that potential left it. The DFT runs have no spin. It wasn't searched for unstable modes, and nothing tests whether the two would react.", "film": {"bulk_lattice_lengths_A": [4.586, 4.586, 3.027], "atoms": 84, "thickness_between_outer_atoms_A": 22.1, "plane_at_the_interface_before_relaxing": "2 F"}, "electrode": {"bulk_lattice_lengths_A": [3.978, 3.978, 3.978], "atoms": 25, "thickness_between_outer_atoms_A": 8.2, "plane_at_the_interface_before_relaxing": "5 Al", "strain_in_the_plane": "+3.1% and −3.8%"}, "shortest_distance_across": "2.01 Å, from the electrode's Al to the film's F"}, "definitions": "The permittivity is along the film's normal. For a film of thickness t, 1/C per area is t/(ε ε₀) plus this one interface's inverse capacitance, and a capacitor's other interface adds its own. t counts from where the film would begin if all its atoms had the density of its middle, and each Å by which that plane is moved into the film adds 11.29/ε m²/F. A negative value only means that the film acts thinner than t. The added oxide thickness is the same quantity in Å of SiO₂. The electrode's imperfect screening is included. A small part of that, the Fermi level's rise within its bands, was worked out from its levels outside the program. Here t counts from 1.56 Å above the electrode's highest atom. Our DFT code's own output counts t from the input's dielectric_boundary, midway between the two sides, and lacks that small part, so it prints another value.", "with_relaxed_ions": {"method": "r²SCAN+rVV10, on 5×4 k-points with 0.15 eV of Gaussian smearing. A charged sheet over the film draws in 3×10¹² electrons per cm², and the values come from a straight line through the potential's change in the film. The ions relax in its field, at 0 K, with the film free along its normal and in shear but clamped in its plane. Constant forces cancel those that the first relaxation left.", "program": "Our DFT code (PAW, 500 eV)", "known_error": "The permittivity was a median of 4% from measurements at room temperature, on 39 crystals, but four of the five measured above 30 came out 18 to 110% too high. The inverse capacitance failed its check, and in trials on about 40 stacks a thicker film, a tighter relaxation or an electrode's finer k-mesh moved it by up to 0.8 m²/F, but for one that then fell into another structure.", "errors_from_the_lines_bend_and_any_leak_alone": {"permittivity": 0.03, "inverse_capacitance_m2_per_F": 0.2}, "static_permittivity": 5.39, "inverse_interface_capacitance_m2_per_F": -2.4, "added_oxide_thickness_A": -0.8}, "with_frozen_ions": {"method": "r²SCAN+rVV10, on 5×4 k-points with 0.15 eV of Gaussian smearing. A charged sheet over the film draws in 3×10¹² electrons per cm², and the values come from a straight line through the potential's change in the film. The ions are frozen.", "program": "Our DFT code (PAW, 500 eV)", "known_error": "The permittivity was 5% too high on average, against 36 measured crystals. This inverse capacitance wasn't compared with measurements. A k-mesh twice as fine moved it by up to 0.3 m²/F on ten electrodes. VASP repeated it within 0.5 on five of the six stacks that had a value in both codes.", "errors_from_the_lines_bend_and_any_leak_alone": {"permittivity": 0.0005, "inverse_capacitance_m2_per_F": 0.02}, "electronic_permittivity": 1.96, "inverse_interface_capacitance_m2_per_F": 0.7, "added_oxide_thickness_A": 0.3}, "bulk_crystal": {"method": "The dielectric response of the film's bulk crystal in r²SCAN+rVV10, along the film's normal, at 0 K and in a fixed cell", "program": "our DFT code", "known_error": "Against measurements, the electronic value was 5% too high on average (41 crystals). The static one was a median of 5% off (43), but up to 60% too high where a mode is soft, and over three times too high in rutile.", "pressure_at_this_lattice_GPa": 1.2, "static_permittivity": 5.29, "electronic_permittivity": 1.96}, "structure": {"about": "As relaxed above. The first 84 atoms are the film's.", "cell_in_the_plane_A": [[6.053, 0.0], [0.0, 6.486]], "symbols": "F Mg Mg F F F F Mg Mg F F F F Mg Mg F F F F Mg Mg F F F F Mg Mg F F F F Mg Mg F F F F Mg Mg F F F F Mg Mg F F F F Mg Mg F F F F Mg Mg F F F F Mg Mg F F F F Mg Mg F F F F Mg Mg F F F F Mg Mg F F F Al Al Al Al Al Al Al Al Al Al Al Al Al Al Al Al Al Al Al Al Al Al Al Al Al", "positions_A": "6.06 3.24 38.25; 0.00 0.00 36.82; 1.52 3.24 37.12; 1.52 5.26 37.03; 1.52 1.23 37.03; 6.06 3.24 35.70; 6.06 0.00 34.91; 0.00 3.24 33.74; 1.52 0.00 33.61; 1.52 1.96 33.69; 1.52 4.53 33.69; 0.00 0.00 32.35; 0.00 3.24 31.74; 0.00 0.00 30.38; 1.52 3.24 30.45; 1.52 5.21 30.41; 1.52 1.28 30.41; 0.00 3.24 29.15; 0.00 0.00 28.42; 0.00 3.24 27.17; 1.52 0.00 27.13; 1.52 1.96 27.16; 1.52 4.52 27.16; 0.00 0.00 25.85; 0.00 3.24 25.20; 0.00 0.00 23.88; 1.52 3.24 23.92; 1.52 5.21 23.89; 1.52 1.28 23.89; 0.01 3.24 22.62; 0.01 0.00 21.91; 6.05 3.24 20.66; 1.52 0.00 20.60; 1.52 1.97 20.63; 1.51 4.52 20.63; 6.04 0.02 19.32; 6.03 3.24 18.69; 0.01 0.02 17.33; 1.52 3.24 17.46; 1.49 5.21 17.43; 1.54 1.28 17.43; 0.06 3.09 16.15; 3.03 3.24 38.25; 3.03 0.00 36.82; 4.54 3.24 37.12; 4.54 5.26 37.03; 4.54 1.23 37.03; 3.03 3.24 35.70; 3.03 0.00 34.91; 3.03 3.24 33.74; 4.54 0.00 33.61; 4.54 1.96 33.69; 4.54 4.53 33.69; 3.03 0.00 32.35; 3.03 3.24 31.74; 3.03 0.00 30.38; 4.54 3.24 30.45; 4.54 5.21 30.40; 4.54 1.28 30.40; 3.03 3.24 29.15; 3.03 0.00 28.42; 3.03 3.24 27.17; 4.54 0.00 27.14; 4.54 1.96 27.16; 4.54 4.52 27.16; 3.03 0.00 25.85; 3.03 3.24 25.20; 3.03 0.00 23.88; 4.54 3.24 23.91; 4.54 5.21 23.89; 4.54 1.28 23.89; 3.03 3.25 22.62; 3.02 0.00 21.91; 3.03 3.25 20.66; 4.54 0.00 20.62; 4.54 1.96 20.66; 4.54 4.53 20.66; 3.04 6.47 19.32; 3.06 3.24 18.69; 3.02 6.47 17.33; 4.54 3.24 17.37; 4.56 5.22 17.36; 4.52 1.27 17.36; 2.98 3.39 16.15; 3.94 1.30 6.00; 3.33 5.84 8.04; 3.93 1.30 10.07; 3.31 5.83 12.06; 3.95 1.22 14.02; 5.15 5.19 6.00; 4.54 3.24 8.04; 5.15 5.19 10.07; 4.54 3.24 12.10; 5.13 5.27 14.02; 1.52 0.00 6.00; 0.91 4.54 8.04; 1.52 0.00 10.05; 0.92 4.53 12.13; 1.52 6.49 14.16; 2.73 3.89 6.00; 2.12 1.95 8.04; 2.73 3.88 10.07; 2.11 1.96 12.13; 2.79 3.85 14.20; 0.31 2.60 6.00; 5.75 0.65 8.04; 0.30 2.61 10.07; 5.78 0.65 12.06; 0.24 2.64 14.20"}, "run_times": ["structure search with the learned potential PET-MAD and D3 (109 atoms): 179 s on 16 vCPUs (Intel Xeon).", "r²SCAN+rVV10 relaxation of the stack in our DFT code (109 atoms): 152 s on 16 vCPUs (AMD EPYC).", "r²SCAN+rVV10 gating of the stack with frozen ions in our DFT code (109 atoms): 282 s on 16 vCPUs (AMD EPYC).", "r²SCAN+rVV10 gating of the stack with relaxed ions in our DFT code (109 atoms): 940 s on 16 vCPUs (AMD EPYC).", "r²SCAN+rVV10 dielectric response of the bulk crystal in our DFT code (6 atoms): 23 s on 16 vCPUs (AMD EPYC)."]}